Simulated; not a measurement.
{"what": "Modifying a surface, as before an etch: added H, on bare Pt(111)", "coverage": "6 H atoms in the cell, which is 7.5 per nm², or 1/2 for each (1×1) cell of the unreconstructed face", "series": "The coverage changes, through 1, 3, 4, 6, 9, 12, 18 and 24 in the cell.", "method": "Plane-wave PAW DFT in our DFT code, with a smooth cutoff centred on 570 eV, a shifted 4×4 mesh, a dipole correction, and Gaussian smearing of 0.2 eV, extrapolated to zero. Slabs and gases were relaxed in r²SCAN+rVV10. RPBE and rev-vdW-DF2 are single points on the r²SCAN+rVV10 structures and lattice, and of those only rev-vdW-DF2 has dispersion. The cell keeps the untreated lattice, so a modified layer can be strained. Energies have no zero-point, thermal or spin–orbit terms, and none is a barrier. Each slab's energy had a search for lower electronic states, spin-polarised ones included. Each gas is the lowest of a few shapes, in each functional's own lowest spin, which needn't be the measured ground state.", "starting_surface": "Pt₆₀, over 80.1 Å². The slab was cut from the bulk crystal, with 5 atomic layers. The lowest 2 are held at the bulk's places.", "search": "Basin hopping with short anneals, on the learned potentials PET-MAD-XS and PET-MAD-S (1.6), which have no spin, tried 13,442 structures, with the added atoms on the surface, in its bonds and beneath it. The lowest structures at a lower coverage (repeated at other sites) were also tried here, first on a learned potential. The structure shown was missed by this coverage's own search, and made by repeating a lower coverage's changes at other sites. The surface's own atoms could move, but none was added or lost. A structure didn't count if a molecule had come off (but for a hydride that hydrogen bonds hold), if two like added atoms had bonded, if one lay among the held atoms, or if it stood over 6 Å above the starting top. DFT calculated 17 of them and relaxed 13, with PET-MAD-S choosing the optimiser's steps. The lowest in this cell needn't be the real surface's form, nor one that it can reach.", "known_errors": "This kind's check against measurements passed for structures, and missed for energies and levels. In r²SCAN+rVV10, 25 bond lengths of adatoms on metals, Si and Ge were off by a mean 1.3% (0.03 Å), and the commonest site was right in all 30 layers, though for I on Ni(100) the lowest structure was a rebuilt one, and not the measured overlayer. It overbound H, O, Cl and I on metals by a mean 12% of the bond to the free atom (0.41 eV in 14 cases, against a mark of 8%), and by 28% in the four with a halogen. On those 14, rev-vdW-DF2 erred by 12% and RPBE by 5%. They take the lowest calculated coverage, which can be below the measured one. In r²SCAN+rVV10, eight changes of a work function, ionisation energy or electron affinity were off by a mean 38% (0.51 eV, against a mark of 25%), and 11 of 12 measured signs were right. The largest error was 87% (2.6 eV), for O on diamond, where the search found a rebuilt layer that the real surface needn't have. Against nine measured enthalpies of reactions among main-group gases, the bare electronic energies were off by a mean 2% (0.16 eV) in r²SCAN+rVV10, 8% in RPBE, 5% in rev-vdW-DF2 and 2% in HSE06. Against four of tungsten's fluorides, which also lack spin–orbit coupling, r²SCAN+rVV10 overbound by a mean 7% (0.9 eV). Removal energies haven't been checked against measurements, and aren't etch rates. They can jump by several eV between coverages, with how well the hole heals. Of about 1,600 whose remaining atoms another calculation also reached, a fifth were over 10% lower with the rest in its lowest known form. RPBE's removal energies can be far below the others'. In one test each on Si, TiN and HfO₂, relaxing the slabs in RPBE at its own volume raised them by 1, 5 and 19% (up to 0.65 eV), which closed under a fifth of that difference. A second search, twice as hard and from another seed, ended over 0.05 eV a cell above or below the first in 3 of 78 plain overlayers, and in 33 of 76 rebuilt layers. Those 33 differed by a median 3% of the mean reaction energy (0.04 eV), and four by over 10%. On the same structures and one k-point, VASP differed from our DFT code by a mean 0.7% in both 173 reaction energies (0.01 eV) and 100 removal energies (0.03 eV).", "doubts": ["Some of these results are doubtful; see the notes after them."], "lowest_structure_in_r²SCAN+rVV10": "The added atoms lie on the surface, and break none of its back bonds.", "reaction_energies_eV (negative is downhill)": [{"reaction": "1/2 H₂(g) → H(surface)", "mean_from_the_starting_surface": {"r²SCAN+rVV10": -0.57, "RPBE": -0.36, "rev-vdW-DF2": -0.47}, "methods_on_its_sign": "they agree", "mean_from_4_to_6_in_the_cell": {"r²SCAN+rVV10": -0.53, "RPBE": -0.29, "rev-vdW-DF2": -0.43}}, {"reaction": "H(g) → H(surface)", "mean_from_the_starting_surface": {"r²SCAN+rVV10": -2.9, "RPBE": -2.64, "rev-vdW-DF2": -2.9}, "methods_on_its_sign": "they agree"}], "taking_off_an_atom": {"about": "The energy to take one atom of the surface into the gas, alone or with ligands from within 5 Å. PET-MAD-S ranked up to 12 unlike atoms that have enough within that reach, mostly with only their own and the nearest others, and DFT relaxed what the easiest of those left behind. That had no further search, so each value is an upper bound on its reaction's energy in this cell. A lone atom was taken from a modified site. Bonds and moves are net changes, since a like atom can drop into the hole. Only these products were tried.", "from_this_surface": [{"leaves_as": "PtH(g)", "its_unpaired_electrons_in_r²SCAN+rVV10": 1, "energy_eV": {"r²SCAN+rVV10": 6.46, "RPBE": 4.88, "rev-vdW-DF2": 6.07}, "methods_on_the_sign": "they agree", "bonds_cut": {"Pt–Pt": 9}, "its_ligands": "It had 1 of its 1 ligand already.", "atoms_tried": 2, "largest_move_of_the_rest_Å": 0.3}], "from_the_starting_surface": [{"leaves_as": "Pt(g)", "its_unpaired_electrons_in_r²SCAN+rVV10": 2, "energy_eV": {"r²SCAN+rVV10": 7.4, "RPBE": 5.82, "rev-vdW-DF2": 7.03}, "methods_on_the_sign": "they agree", "bonds_cut": {"Pt–Pt": 9}, "atoms_tried": 1, "largest_move_of_the_rest_Å": 0.11, "doubts": ["Some of these results are doubtful; see the notes after them."], "notes_on_the_results": {"doubts": ["It's magnetic in r²SCAN+rVV10 (11.0 μB over all atoms) but hardly or not at all in RPBE, so that may be r²SCAN's known excess of magnetism."]}}]}, "the_modified_layer": {"about": "All in r²SCAN+rVV10, as means over each group. For the surface's own atoms, two numbers are the values before and after the modification. Bonds are judged by distance. A back bond joins two of the starting surface's atoms, other than H and terminal groups, and counts as broken once it's 25% longer or another atom has gone into it. ICOHP (more negative for a stronger covalent bond, and not a bond energy) and the bond order ICOBI come from our DFT code's own, still provisional projection, and compare only between bonds of the same elements. Bader's charges are left out where their basins are in doubt. Löwdin's depend on the projection, and show only trends.", "added_atoms": [{"atoms": "6 H, bonded to 1 Pt", "height_over_those_Å": 1.54, "Bader_charge_e": 0.03, "Löwdin_charge_e": -0.04, "H–Pt": {"length_Å": 1.542, "ICOHP_eV": -3.85, "ICOBI": 0.65}}], "lowest_and_highest_added_atom_over_the_starting_top_Å": [1.66, 1.66], "mean_distance_to_the_nearest_like_added_atom_Å": {"H": 2.78}, "the_surface's_atoms": [{"atoms": "6 Pt, bonded to 1 H of the added atoms", "rise_Å": 0.12, "Bader_charge_e": [-0.05, -0.01], "change_of_Löwdin_charge_e": 0.13, "size_of_the_Hirshfeld_moment_μB": [0.18, 0.02], "back_bonds_an_atom": {"before": 9.0, "kept": 9.0}, "kept_back_bonds": {"to": "Pt", "length_Å": [2.782, 2.806], "ICOHP_eV": [-1.08, -0.99], "ICOBI": [0.184, 0.155]}}], "broken_back_bonds_in_the_cell": 0, "the_cell's_net_and_summed_absolute_moments_μB": {"before": [14.55, 14.5], "after": [4.47, 4.6]}}, "levels_eV": {"work_function_before_and_after": {"r²SCAN+rVV10": [5.79, 5.41], "RPBE": [5.5, 5.16], "rev-vdW-DF2": [5.93, 5.49]}, "its_change": {"r²SCAN+rVV10": -0.38, "RPBE": -0.34, "rev-vdW-DF2": -0.44}}, "other_structures": {"others_that_r²SCAN+rVV10_relaxed_to_within_0.01_to_0.2_eV_a_cell": 2, "some_with_other_sites_or_bonds (which needn't be the next lowest)": [{"r²SCAN+rVV10_energy_above_this_one_eV_a_cell": 0.16, "added_atoms": "3 H bonded to 1 Pt; 2 H bonded to 3 Pt, in an fcc hollow; 1 H bonded to 2 Pt. Broken bonds of the surface's own: 0."}, {"r²SCAN+rVV10_energy_above_this_one_eV_a_cell": 0.23, "added_atoms": "5 H bonded to 3 Pt, in an fcc hollow; 1 H bonded to 1 Pt. Broken bonds of the surface's own: 0."}, {"r²SCAN+rVV10_energy_above_this_one_eV_a_cell": 0.81, "added_atoms": "6 H bonded to 3 Pt. Broken bonds of the surface's own: 12. New ones: 12."}]}, "structure": {"about": "Relaxed in r²SCAN+rVV10, in Cartesian Å, and without its 36 deepest atoms.", "cell": [[9.615, 0.0, 0.0], [-4.807, 8.327, 0.0], [0.0, 0.0, 29.0]], "added": ["H -3.17 5.55 12.71", "H -3.17 8.32 12.71", "H 1.64 2.77 12.71", "H 6.45 2.77 12.71", "H 1.64 5.55 12.71", "H 1.64 8.32 12.71"], "others": ["Pt -3.18 5.55 11.17", "Pt -3.18 8.32 11.17", "Pt 1.63 2.77 11.17", "Pt 1.63 5.55 11.17", "Pt 6.44 2.77 11.17", "Pt 1.63 8.32 11.17", "Pt -0.77 6.93 11.06", "Pt 4.04 1.38 11.06", "Pt 4.04 4.16 11.06", "Pt 4.04 6.93 11.06", "Pt -0.77 4.16 11.06", "Pt -0.77 1.38 11.06", "Pt -4.00 6.94 8.80", "Pt 0.81 1.39 8.80", "Pt 5.62 1.39 8.80", "Pt 5.62 4.16 8.80", "Pt 0.81 4.16 8.80", "Pt 0.81 6.94 8.80", "Pt -1.60 5.55 8.79", "Pt 3.21 5.55 8.79", "Pt -1.60 8.32 8.79", "Pt 3.21 2.77 8.79", "Pt 3.21 8.32 8.79", "Pt -1.60 2.77 8.79"]}, "notes_on_the_results": {"doubts": ["It's magnetic in r²SCAN+rVV10 (4.6 μB over all atoms) but hardly or not at all in RPBE, so that may be r²SCAN's known excess of magnetism.", "Of the starting surface: It's magnetic in r²SCAN+rVV10 (14.5 μB over all atoms) but hardly or not at all in RPBE, so that may be r²SCAN's known excess of magnetism."]}, "run_times": ["r²SCAN+rVV10 relaxation of the starting surface in our DFT code, with other functionals' single points (60 atoms): 2,117 s on 16 vCPUs (AMD EPYC).", "r²SCAN+rVV10 relaxations of a gas in our DFT code, with other functionals' single points, 4 runs (1 to 2 atoms): 29 to 1,195 s each on 8 vCPUs (AMD EPYC).", "relaxations with the treatment undone, on the learned potential PET-MAD-S (1.6): 19 s on 32 vCPUs (Intel Xeon 6975P-C).", "r²SCAN+rVV10 relaxations of the surfaces that products leave behind, in our DFT code, with other functionals' single points, 2 runs (59 to 64 atoms): 1,170 to 2,846 s each on 32 vCPUs (AMD EPYC, AMD EPYC 9755).", "basin hopping on the learned potentials PET-MAD-XS and PET-MAD-S (1.6), 2 runs (66 atoms): 646 to 1,038 s each on 16 vCPUs (AMD EPYC, Intel Xeon).", "r²SCAN+rVV10 relaxations of a coverage's candidates in our DFT code, with other functionals' single points, 2 runs (66 atoms): 3,160 to 5,906 s each on 32 vCPUs (AMD EPYC, AMD EPYC 9755).", "relaxations with a learned potential, and not DFT (66 atoms): 1 s on one shared H100.", "a look for atoms to remove, on the learned potential PET-MAD-S (1.6): 20 s on 32 vCPUs (AMD EPYC 9755)."]}